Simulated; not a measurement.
{"formula": "K2AgU2Se6", "space_group": "C2/m", "property": "band gap", "method": {"name": "HSE06, without phonons or spin–orbit coupling", "program": "dft", "known_error": "We have no test on such magnets, and in our tests on four magnetic dioxides of actinides HSE06 missed the measured gap by 0.3 eV on average."}, "notes": ["HSE06 with spin–orbit coupling isn't set up here for magnets.", "Spin–orbit coupling, which is left out, splits a partly filled f shell, and may change this gap markedly.", "Coordinates of k are in the reciprocal axes of the conventional cell.", "The remaining notes are on the crystal's structure and ground state.", "A partly filled 5f shell has several states in r²SCAN, and a calculation can end in one that is up to 0.1 eV per atom above the lowest, with another gap and another ranking of the magnetic orders.", "The ground state's moments on uranium are the spins alone, without the orbital moments that spin–orbit coupling brings. The real moments on uranium, and their order, may be quite different, or they may vanish.", "r²SCAN puts the filled 5f levels of uranium too high and the empty ones too low, so the real gap may be much wider than r²SCAN's.", "The ground state's two gaps alone don't show whether spin–orbit coupling has inverted the bands.", "r²SCAN+rVV10 can choose the wrong magnetic order, or give one to a crystal that really has none."], "caution": "The crystal's structure or ground state is in some doubt; see the notes after the results.", "values": {"band_gap_eV": 0.47, "gap_type": "direct", "valence_top_at": "zone-boundary point k = (0, 1, 0.5)", "conduction_bottom_at": "zone-boundary point k = (0, 1, 0.5)", "least_direct_gap_eV": 0.47, "band_gap_with_spin_orbit_eV": null}, "structure": {"cell": {"a": 7.062, "b": 12.396, "c": 7.958, "beta": 105.92}, "sites": [["K", "4g", 0, 0.1569, 0], ["Ag", "2c", 0, 0, 0.5], ["U", "4h", 0, 0.335, 0.5], ["Se", "4i", 0.286, 0, 0.2961], ["Se", "8j", 0.24, 0.1759, 0.7054]], "relaxed_in": "r²SCAN+rVV10", "starting_structure": "a calculated one from the Alexandria database"}, "ground_state": {"method": "r²SCAN+rVV10", "program": "dft", "energy_above_hull_meV_per_atom": 50, "band_gap_eV": 0.17, "band_gap_with_spin_orbit_eV": 0.05, "magnetic_order": "ferromagnetic", "kind_of_order_is_decided_in_this_method": false}, "notes_on_the_results": {"notes": ["Both edges belong to the majority spin.", "The conduction bands are as low at the zone-boundary point k = (0, 1, 0), to within 0.01 eV.", "The remaining notes are on the crystal's structure and ground state.", "The magnetic order is undecided, since an order that lay near or below parallel spins in rougher runs has no final run on this structure."]}, "run_times": {"this_property": ["HSE06 single point with band energies, 3 runs (11 atoms, 3×3×3 k-mesh, spin-polarised): from 12 min to 16 min (both of those: bands at 9 k-points) on 16 vCPUs (Intel Xeon), summing to 41 min.", "PBEsol+U single point, with its SCF unconverged (11 atoms, 8 k-points, spin-polarised): 1.8 min on 4 vCPUs (Intel Xeon).", "PBEsol+U single point, 2 runs (11 atoms, 8 k-points, spin-polarised): 8 s to 4.9 min each on 4 vCPUs.", "PBEsol+U search for the lowest filling of the orbitals (11 atoms, 8 k-points, spin-polarised, light settings): 2.2 min on 4 vCPUs (AMD EPYC).", "Together these used 12 vCPU-hours."]}}